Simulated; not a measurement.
{"material": "amorphous SiO₂/largely crystalline HfO₂ with an oxide layer of 50% Rb and 50% Zr", "family": "dipole layers between amorphous silica and largely crystalline hafnia", "design": {"dopant": "Rb", "codopant": "Zr", "share": 50}, "added_cations_1e14_per_cm2": {"Rb": 3.63, "Zr": 3.63}, "method": "Learned potentials made this structure. NEP89 quenched the two films, and PET-MAD relaxed them, and then, with every mass set to 25 u, melted the middle of the stack at 5000 K, held it at 3200 K for 4.5 ps, cooled it to 1400 K in 9 ps and then to 100 K, and relaxed it. r²SCAN at 500 eV (PAW, Γ point, dipole correction) then relaxed it for up to 12 steps, towards 0.12 eV/Å. Atoms tagged 0 stayed where the potentials put them, and those tagged 2 moved as one body. The undoped stacks' and crystalline oxides' values were calculated beforehand in the DFT code, with the same PAW files. A threshold shift is the vacuum step of a blank, which is the same stack with a layer of HfO₂, less this stack's.", "check_against_measurements": "This method missed its check: for six elements, differences between mean shifts were 0.32 V off, where 0.25 was allowed and predicting no change gives 0.44. That supports a large change's direction, and not its size. The other quantities are unchecked. No measured shift was compared for Rb. No measured shift was compared for Zr.", "limits": "There is no silicon channel, gate metal or fixed charge, and the layer was put at the interface by hand. The potentials have no explicit long-range electrostatics. PET-MAD's energies favour large dipoles more than r²SCAN's do, so it probably exaggerates differences between layers. The slab's free faces can set its gap. The melt's height is fixed by an assumed volume for each oxide, which the added thickness mostly repeats.", "note": "This is one small glass. Its step scatters from glass to glass by 0.6 to 1.2 V, depending on the layer, so only the mean of many is a prediction. A state's shares are as the DFT code divides it among the atoms, and another division would give other shares.", "zero_of_the_shifts": "The blank only adds HfO₂ to HfO₂, which should shift nothing, yet its vacuum step lies 0.26 ± 0.05 V from that of the stack with no layer, for an unknown cause. So the zero of these shifts is unsure by about that much, and those from the blank were mostly more negative than the measured ones.", "threshold_shift_of_all_cells_V": {"mean": -1.13, "standard_error": 0.084, "cells": 127, "mean_from_the_stack_with_no_layer": -0.869}, "r2SCAN": {"vacuum_step_hafnia_less_silica_eV": 0.18, "slab_gap_eV": 3.888, "highest_filled_state_shares": {"O": 0.95, "Si": 0.0, "Hf": 0.02, "Zr": 0.02, "Rb": 0.01}, "lowest_empty_state_shares": {"O": 0.7, "Si": 0.23, "Hf": 0.0, "Zr": 0.02, "Rb": 0.04}, "threshold_shift_V": -1.234, "largest_force_left_eV_per_angstrom": 0.048, "dopants": {"Rb": {"effective_coordination_number": 4.9, "oxygen_bond_angstrom": 2.89, "share_of_its_oxygens_on_Si": 0.35, "share_of_its_oxygens_on_Hf": 0.53}, "Zr": {"effective_coordination_number": 4.8, "oxygen_bond_angstrom": 2.047, "share_of_its_oxygens_on_Si": 0.44, "share_of_its_oxygens_on_Hf": 0.5}}, "Si_O_Si_bridges": 44, "oxygens_on_one_Si": 8, "O_O_bonds": 0}, "structure_from_the_learned_potentials": {"cell_angstrom": [10.5, 10.5, 29.0], "elements": "O Si O O O Si Si Si Si O O Si O O Si O O Si O O O Si O O O O O Si Si Si O O O O O Si O Si O Si O O O Si Si O O O Si Si O O Si O Si O O O O O O Si O O Si O O O O O O Si Hf O O Hf O Hf O Hf O O Hf O Hf O O O O O Hf Hf Hf O O Hf O O O Hf O Hf O Hf O O O O Hf Hf Hf Hf O Hf O O O Hf O O O O O Hf O Hf O O O O Hf O O O O Hf O O O O O Hf O O O Zr Zr O Rb Zr Zr Rb O O O Rb O O Rb O O O", "tags": "000101101000011110101101111000110100010111000001100111101000011001010111222211211122221111112221221122221111221112222112212122111112211121222211111111111111111111", "positions_angstrom": [[9.705, 2.914, 5.095], [5.353, 4.503, 6.506], [2.316, 9.972, 5.62], [5.95, 3.829, 10.463], [0.91, 6.389, 7.435], [0.538, 5.556, 15.568], [5.393, 0.041, 11.464], [0.956, 6.766, 5.836], [1.737, 7.054, 11.478], [6.154, 0.969, 7.701], [7.594, 1.298, 5.533], [10.492, 2.656, 8.245], [0.578, 3.699, 7.15], [8.084, 8.358, 10.226], [4.826, 2.685, 10.68], [1.514, 7.194, 9.863], [2.307, 10.101, 9.958], [9.18, 1.547, 5.871], [5.385, 10.113, 9.894], [6.654, 5.392, 6.126], [0.858, 4.242, 11.197], [2.508, 9.846, 11.552], [1.204, 1.643, 8.623], [1.209, 10.48, 12.286], [10.209, 6.884, 15.107], [5.617, 1.645, 11.648], [8.648, 2.617, 15.194], [7.882, 5.614, 7.132], [3.874, 9.891, 6.156], [2.011, 6.292, 8.621], [0.345, 6.973, 12.222], [6.592, 6.234, 9.876], [5.508, 2.968, 5.989], [2.796, 5.81, 11.679], [10.183, 0.298, 5.522], [0.75, 9.684, 6.085], [4.953, 0.424, 5.453], [8.04, 6.934, 9.463], [9.308, 1.839, 7.47], [2.4, 4.481, 10.823], [10.266, 0.052, 10.059], [3.46, 3.345, 11.277], [0.666, 5.363, 5.013], [6.073, 1.426, 6.135], [3.725, 6.947, 6.318], [9.153, 5.271, 6.287], [5.13, 4.514, 8.127], [2.384, 4.818, 9.23], [9.818, 4.519, 10.651], [10.303, 4.247, 5.828], [4.221, 5.457, 5.861], [9.77, 3.364, 9.51], [1.04, 0.082, 9.041], [9.156, 9.733, 12.258], [6.306, 4.767, 9.215], [3.804, 10.355, 7.72], [9.834, 1.74, 12.188], [2.442, 7.147, 5.382], [4.506, 8.368, 6.081], [0.769, 9.697, 7.718], [0.193, 8.203, 5.619], [7.916, 8.805, 11.796], [6.541, 9.634, 12.121], [7.91, 7.113, 7.782], [4.909, 0.551, 8.67], [2.617, 8.302, 11.97], [7.689, 4.542, 8.353], [4.352, 1.92, 9.342], [3.37, 6.848, 7.915], [3.911, 10.409, 12.103], [9.29, 5.946, 9.953], [10.217, 0.294, 11.659], [0.833, 6.471, 23.549], [0.824, 2.469, 21.98], [0.832, 4.994, 22.165], [4.331, 1.217, 23.561], [9.539, 1.026, 19.831], [2.619, 9.999, 18.348], [2.582, 5.32, 23.981], [0.93, 2.084, 19.896], [9.374, 6.383, 19.951], [8.106, 8.698, 18.248], [6.08, 3.88, 22.455], [6.083, 0.068, 23.987], [0.829, 1.214, 23.56], [7.829, 10.247, 22.166], [9.162, 0.398, 16.843], [4.125, 3.498, 18.503], [2.572, 8.858, 20.254], [8.556, 2.961, 17.98], [5.777, 4.803, 18.437], [4.452, 1.881, 19.66], [7.831, 6.47, 23.551], [4.327, 7.718, 21.973], [0.831, 10.249, 22.159], [9.617, 4.828, 18.672], [2.579, 2.51, 23.935], [7.826, 2.47, 21.975], [0.911, 0.837, 18.045], [10.164, 2.082, 16.819], [6.083, 7.76, 23.928], [7.83, 1.218, 23.559], [4.332, 10.245, 22.172], [2.581, 3.878, 22.459], [0.854, 3.358, 18.279], [5.933, 4.021, 16.553], [6.031, 8.789, 20.394], [4.072, 0.834, 18.001], [6.08, 9.132, 22.456], [9.58, 9.134, 22.445], [9.675, 9.909, 18.534], [2.486, 4.824, 18.785], [7.769, 5.429, 17.89], [4.331, 6.465, 23.556], [2.574, 7.763, 23.926], [9.573, 2.514, 23.937], [7.826, 7.72, 21.966], [0.794, 7.439, 19.903], [2.626, 6.315, 20.151], [9.582, 5.325, 23.979], [4.33, 4.994, 22.166], [9.591, 3.626, 20.329], [9.581, 7.765, 23.916], [4.353, 7.53, 19.871], [4.327, 2.466, 21.976], [2.579, 9.131, 22.451], [6.318, 1.094, 19.574], [0.682, 2.078, 15.064], [2.535, 9.273, 16.42], [4.103, 6.001, 18.088], [7.708, 7.648, 19.852], [9.582, 0.07, 23.977], [6.081, 5.318, 23.979], [9.605, 8.858, 20.381], [2.606, 1.012, 20.053], [7.87, 2.227, 19.861], [2.576, 0.068, 23.98], [6.081, 6.38, 19.712], [7.83, 4.997, 22.163], [0.833, 7.719, 21.962], [6.078, 2.511, 23.93], [9.579, 3.882, 22.46], [6.262, 3.649, 20.098], [4.81, 7.527, 15.333], [0.766, 8.708, 18.348], [9.963, 2.967, 13.754], [3.423, 7.464, 16.503], [2.349, 3.63, 20.376], [0.343, 9.528, 14.902], [7.8, 4.285, 16.099], [9.317, 6.222, 13.373], [3.562, 2.483, 15.807], [10.029, 4.629, 16.512], [9.06, 4.449, 12.087], [2.051, 5.773, 16.069], [6.236, 9.982, 16.769], [4.15, 8.556, 18.2], [0.412, 4.739, 14.11], [5.4, 6.214, 13.083], [7.915, 7.507, 12.718], [0.811, 5.946, 18.474], [7.885, 5.252, 14.416]]}, "structure_after_r2SCAN": {"cell_angstrom": [10.5, 10.5, 29.0], "elements": "O Si O O O Si Si Si Si O O Si O O Si O O Si O O O Si O O O O O Si Si Si O O O O O Si O Si O Si O O O Si Si O O O Si Si O O Si O Si O O O O O O Si O O Si O O O O O O Si Hf O O Hf O Hf O Hf O O Hf O Hf O O O O O Hf Hf Hf O O Hf O O O Hf O Hf O Hf O O O O Hf Hf Hf Hf O Hf O O O Hf O O O O O Hf O Hf O O O O Hf O O O O Hf O O O O O Hf O O O Zr Zr O Rb Zr Zr Rb O O O Rb O O Rb O O O", "tags": "000101101000011110101101111000110100010111000001100111101000011001010111222211211122221111112221221122221111221112222112212122111112211121222211111111111111111111", "positions_angstrom": [[9.705, 2.914, 5.095], [5.353, 4.503, 6.506], [2.316, 9.972, 5.62], [5.942, 3.781, 10.448], [0.91, 6.389, 7.435], [0.053, 5.187, 15.663], [5.347, -0.005, 11.466], [0.956, 6.766, 5.836], [1.579, 7.018, 11.503], [6.154, 0.969, 7.701], [7.594, 1.298, 5.533], [10.492, 2.656, 8.245], [0.578, 3.699, 7.15], [8.032, 8.327, 10.246], [4.79, 2.672, 10.684], [1.462, 7.166, 9.869], [2.251, 10.077, 9.973], [9.18, 1.547, 5.871], [5.374, 10.104, 9.886], [6.654, 5.392, 6.126], [0.821, 4.237, 11.151], [2.391, 9.861, 11.584], [1.204, 1.643, 8.623], [1.15, 10.662, 12.264], [9.898, 6.606, 15.171], [5.526, 1.605, 11.661], [7.946, 2.296, 15.199], [7.882, 5.614, 7.132], [3.874, 9.891, 6.156], [2.011, 6.292, 8.621], [0.192, 6.788, 12.235], [6.577, 6.21, 9.87], [5.508, 2.968, 5.989], [2.713, 5.83, 11.699], [10.183, 0.298, 5.522], [0.75, 9.684, 6.085], [4.953, 0.424, 5.453], [8.025, 6.92, 9.462], [9.308, 1.839, 7.47], [2.365, 4.495, 10.83], [10.211, 0.095, 10.055], [3.442, 3.366, 11.275], [0.666, 5.363, 5.013], [6.073, 1.426, 6.135], [3.725, 6.947, 6.318], [9.153, 5.271, 6.287], [5.13, 4.514, 8.127], [2.407, 4.829, 9.232], [9.785, 4.506, 10.621], [10.303, 4.247, 5.828], [4.221, 5.457, 5.861], [9.748, 3.352, 9.483], [1.0, 0.086, 9.057], [9.182, 9.615, 12.229], [6.305, 4.743, 9.221], [3.804, 10.355, 7.72], [9.506, 1.685, 12.194], [2.442, 7.147, 5.382], [4.506, 8.368, 6.081], [0.769, 9.697, 7.718], [0.193, 8.203, 5.619], [7.882, 8.745, 11.823], [6.529, 9.632, 12.121], [7.91, 7.113, 7.782], [4.909, 0.551, 8.67], [2.3, 8.336, 12.057], [7.689, 4.542, 8.353], [4.328, 1.91, 9.338], [3.37, 6.848, 7.915], [3.867, 10.278, 12.087], [9.281, 5.94, 9.915], [10.116, 0.323, 11.668], [0.142, 6.127, 23.505], [0.134, 2.125, 21.937], [0.142, 4.65, 22.121], [3.64, 0.873, 23.517], [8.825, 0.721, 19.728], [1.948, 9.688, 18.336], [1.892, 4.977, 23.937], [0.251, 1.755, 19.86], [8.686, 6.055, 19.932], [7.431, 8.368, 18.194], [5.389, 3.536, 22.411], [5.392, -0.275, 23.944], [0.138, 0.87, 23.517], [7.138, 9.904, 22.123], [8.503, 0.047, 16.776], [3.483, 3.226, 18.399], [1.891, 8.52, 20.208], [7.819, 2.685, 17.9], [5.133, 4.519, 18.368], [3.726, 1.623, 19.614], [7.14, 6.126, 23.508], [3.636, 7.374, 21.93], [0.14, 9.905, 22.116], [8.938, 4.515, 18.663], [1.889, 2.167, 23.891], [7.135, 2.126, 21.931], [0.236, 0.502, 18.01], [9.456, 1.756, 16.816], [5.392, 7.416, 23.885], [7.139, 0.875, 23.515], [3.641, 9.901, 22.128], [1.89, 3.535, 22.415], [0.136, 3.028, 18.245], [5.294, 3.871, 16.388], [5.351, 8.46, 20.344], [3.345, 0.576, 17.951], [5.39, 8.788, 22.413], [8.889, 8.791, 22.401], [9.001, 9.567, 18.478], [1.824, 4.533, 18.696], [7.132, 5.142, 17.808], [3.64, 6.121, 23.512], [1.884, 7.419, 23.882], [8.882, 2.171, 23.893], [7.136, 7.376, 21.922], [0.122, 7.119, 19.865], [1.957, 5.983, 20.085], [8.891, 4.981, 23.935], [3.639, 4.65, 22.122], [8.889, 3.291, 20.287], [8.89, 7.422, 23.872], [3.7, 7.209, 19.836], [3.636, 2.122, 21.932], [1.888, 8.787, 22.407], [5.586, 0.807, 19.536], [-0.024, 1.868, 15.084], [1.904, 8.936, 16.386], [3.484, 5.733, 18.078], [7.04, 7.339, 19.82], [8.891, -0.273, 23.933], [5.39, 4.975, 23.936], [8.926, 8.542, 20.326], [1.919, 0.67, 20.024], [7.156, 1.913, 19.826], [1.885, -0.276, 23.936], [5.44, 6.055, 19.662], [7.139, 4.654, 22.12], [0.142, 7.376, 21.919], [5.387, 2.167, 23.886], [8.888, 3.538, 22.416], [5.584, 3.353, 20.03], [4.202, 7.231, 15.312], [0.102, 8.378, 18.3], [9.283, 2.866, 13.816], [2.823, 7.17, 16.509], [1.708, 3.274, 20.286], [-0.194, 9.35, 14.883], [7.19, 4.003, 16.05], [9.137, 6.037, 13.372], [2.86, 2.288, 15.755], [9.401, 4.32, 16.466], [8.926, 4.383, 11.973], [1.534, 5.267, 16.298], [5.568, 9.755, 16.789], [3.511, 8.28, 18.178], [0.053, 4.461, 14.155], [5.226, 6.186, 13.144], [7.81, 7.452, 12.76], [0.112, 5.626, 18.457], [7.753, 4.79, 14.249]]}, "run_times": ["melt and quench of 2 cells with the learned potential PET-MAD, 64 runs (162 atoms): 2,123 to 4,220 s each on 4 vCPUs (AMD EPYC, Intel Xeon).", "r²SCAN relaxation, 127 runs (162 atoms): 100 to 1,238 s each on 16 vCPUs (AMD EPYC, Intel Xeon).", "HSE06 single point, 4 runs (162 atoms): 411 to 592 s each on 16 vCPUs (AMD EPYC)."]}